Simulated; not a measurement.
{"formula": "Tl2AgGaF6", "space_group": "Fm-3m", "property": "refractive index and optical absorption", "method": {"name": "r²SCAN by independent particles, moved to HSE06's gap, without excitons, local fields, phonons or spin–orbit coupling", "program": "dft", "known_error": "In our tests on 54 crystals with direct gaps over 1.2 eV, it missed the refractive index measured below the gap by 3% on average, while Abbe numbers were about a quarter too high, and absorption near the edge was often only half the measured."}, "notes": ["If p, d or f levels of Tl form a band edge, spin–orbit coupling mixes them, which can brighten a weak or forbidden transition, though not one that parity forbids.", "The onsets share the error of HSE06's gap. In our tests on ten halides of Tl or Pb, HSE06 without spin–orbit coupling missed the measured gap by 0.3 eV on average, either way.", "In our tests on five halides of Tl or Pb, HSE06's gap with the coupling was 0.4 to 1.0 eV narrower than the measured one.", "The remaining notes are on the crystal's structure and ground state.", "r²SCAN puts Cu's and Ag's filled d levels too high, so such a compound's gap is typically 1 to 2 eV too narrow, and can close.", "With spin–orbit coupling a gap in r²SCAN is usually too narrow, so it needn't be nearer the real one than the gap without."], "caution": "Some of these results are doubtful; see the notes after them.", "structure": {"cell": {"a": 8.601}, "sites": [["Tl", "8c", 0.25, 0.25, 0.25], ["Ag", "4a", 0, 0, 0], ["Ga", "4b", 0.5, 0.5, 0.5], ["F", "24e", 0.2796, 0, 0]], "relaxed_in": "r²SCAN", "starting_structure": "a calculated one from the Alexandria database"}, "values": {"refractive_index_at_long_wavelengths": 1.75, "electronic_permittivity": 3.06, "refractive_index_at_589_nm": 1.78, "abbe_number": 39, "onset_of_direct_absorption_at_1_per_μm_eV": 5.24, "onset_above_band_gap_eV": 0.67, "onset_of_direct_absorption_at_10_per_μm_eV": 6.01, "direct_absorption_at_589_nm_per_μm": 0, "efficiency_of_an_ideal_solar_cell_0.5_μm_thick_by_direct_absorption_percent": 0.0}, "ground_state": {"method": "r²SCAN", "program": "dft", "energy_above_hull_meV_per_atom": 0, "magnetic_order": "none"}, "notes_on_the_results": {"notes": ["Every transition is moved up by 1.33 eV, which makes the least direct gap 4.57 eV, as in HSE06. That is also its band gap.", "The transition across r²SCAN's least direct gap, at X, is forbidden or nearly so: its Kane energy 2|p|²/m is under 0.01 eV. The first transition at that point whose mean Kane energy is 1 eV or more lies 1.44 eV higher.", "Direct absorption that is under 1 per μm, but can still matter in a thick piece, begins at the least direct gap of 4.57 eV.", "Up to 12 eV, the mean ε₂, smoothed by 0.1 eV, has peaks of 3.6 at 7.4 eV, 3.6 at 8.6 eV and 5.2 at 9.7 eV.", "Spin–orbit coupling, which is left out, narrows the least direct gap by 0.22 eV, and may move the onsets by as much."]}, "run_times": {"this_property": ["HSE06 single point with band energies (10 atoms, 3×3×3 k-mesh, bands at 3 k-points): 8 s on 16 vCPUs (Intel Xeon).", "r²SCAN single point with independent-particle optics (10 atoms, 5×5×5 k-mesh, 84 bands, k·p interpolation between the k-points): 39 s on 4 vCPUs (Intel Xeon).", "r²SCAN single point with independent-particle optics (10 atoms, 5×5×5 k-mesh, 1 k-point for the optics, 18 empty bands): 15 s on 4 vCPUs (Intel Xeon).", "Together these used 5.7 vCPU-minutes."]}}